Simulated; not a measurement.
{"formula": "Ba2Pd4AgSb3", "space_group": "P-4m2", "property": "electric field gradients and quadrupole couplings", "method": {"name": "r²SCAN", "program": "our DFT code", "known_error": "In our tests on 74 crystals, 83 quadrupole couplings of various elements lay typically 10% from the measured ones, and within 25% four times in five, though small ones can be far off."}, "notes": ["The gradients are for atoms at rest. Vzz is the tensor's principal value of largest size. A coupling is the size of eQVzz/h, for the isotope's tabulated quadrupole moment Q (Stone, IAEA, INDC(NDS)-0833, 2021). A site's number counts its element's sites in the structure's order.", "Spin–orbit coupling is left out, which can move the gradients at and beside Sb. In our tests it moved some heavy elements' by next to nothing, and Bi's in Bi₂Se₃ by over half."], "caution": "Some of these results are doubtful; see the notes after them.", "structure": {"cell": {"a": 4.735, "c": 10.688}, "sites": [["Ba", "2g", 0, 0.5, 0.2516], ["Pd", "1a", 0, 0, 0], ["Pd", "1b", 0.5, 0.5, 0], ["Pd", "2g", 0, 0.5, 0.6256], ["Ag", "1c", 0.5, 0.5, 0.5], ["Sb", "1d", 0, 0, 0.5], ["Sb", "2g", 0, 0.5, 0.8763]], "relaxed_in": "r²SCAN", "starting_structure": "a calculated one from the Alexandria database"}, "values": {"sites": {"Ba": {"Vzz_1e21_V_per_m2": -1.5, "asymmetry": 0.95, "isotope": "137Ba", "quadrupole_coupling_size_MHz": 8.58, "highest_NQR_line_MHz": 4.89}, "Pd1": {"Vzz_1e21_V_per_m2": 2.7, "asymmetry": 0.0, "isotope": "105Pd", "quadrupole_coupling_size_MHz": 43.0, "highest_NQR_line_MHz": 12.9}, "Pd2": {"Vzz_1e21_V_per_m2": 2.67, "asymmetry": 0.0, "isotope": "105Pd", "quadrupole_coupling_size_MHz": 42.7, "highest_NQR_line_MHz": 12.8}, "Pd3": {"Vzz_1e21_V_per_m2": 5.98, "asymmetry": 0.16, "isotope": "105Pd", "quadrupole_coupling_size_MHz": 95.4, "highest_NQR_line_MHz": 28.5}, "Ag": {"Vzz_1e21_V_per_m2": 7.14, "asymmetry": 0.0}, "Sb1": {"Vzz_1e21_V_per_m2": -9.52, "asymmetry": 0.0, "Vzz_axis": "along c", "isotope": "121Sb", "quadrupole_coupling_size_MHz": 125, "highest_NQR_line_MHz": 37.5}, "Sb2": {"Vzz_1e21_V_per_m2": 2.2, "asymmetry": 0.89, "Vzz_axis": "along c (towards a neighbouring Pd)", "isotope": "121Sb", "quadrupole_coupling_size_MHz": 28.9, "highest_NQR_line_MHz": 7.78}}}, "ground_state": {"method": "r²SCAN", "program": "our DFT code", "energy_above_hull_meV_per_atom": 0, "magnetic_order": "none"}, "notes_on_the_results": {"notes": ["At Sb2, a coarser mesh of k-points changes the gradient by 6%.", "By Löwdin's projections, Sb1's p orbital along the axis of Vzz holds 1.23 electrons, and the two across it 1.20 each on average; Sb2's p orbital along the axis of Vzz holds 1.15 electrons, and the two across it 1.18 each on average. These counts move charge from anions to cations, so they compare only between sites with like neighbours, and to about 0.03 electron. In our tests an imbalance of under 0.2 electron followed the gradient poorly.", "The gradient at Pd1, Pd2 and Pd3 is what is left of large parts that cancel. In our repeats of gradients over 0.3 × 10²¹ V/m² that passed our other checks, our DFT code's and VASP's sizes differed by over a quarter at 3 of 36 sites of Pd and 12 of 55 of Pt.", "At Ba, Pd1, Pd2, Pd3 and Ag, a coarser mesh of k-points may change the gradient by up to a quarter, or by 0.04 × 10²¹ V/m² where it is small.", "Where the asymmetry is near 1, Vzz's sign and axis say little."]}, "run_times": {"this_property": ["Our DFT code, r²SCAN single point with electric field gradients (10 atoms, 1,620 k-points): 36 s on 16 vCPUs (AMD EPYC).", "Our DFT code, r²SCAN single point with electric field gradients (10 atoms, 768 k-points): 76 s on 4 vCPUs (AMD EPYC).", "Our DFT code, r²SCAN single point (10 atoms, 384 k-points): 62 s on 4 vCPUs (AMD EPYC).", "Together these used 19 vCPU-minutes."]}}